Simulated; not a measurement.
{"formula": "AuInS", "space_group": "P2_1/c", "property": "Mössbauer parameters", "of": {"nucleus": "197Au"}, "method": {"name": "r²SCAN", "program": "dft", "known_error": "Those of linear gold(I) were 11 to 38% too small, and those of square-planar gold(III) up to 1.9 mm/s off, most of all where the measured one is near zero."}, "notes": ["Spin–orbit coupling is left out, which can move the gradients at and beside Au and In. In our tests it moved some heavy elements' by next to nothing, and Bi's in Bi₂Se₃ by over half.", "The line was fitted to shifts from −1.47 to +2.45 mm/s, so one outside that range may be further off.", "The remaining notes are on the crystal's structure and ground state.", "The gap in r²SCAN is typically 20 to 30% too narrow, by our tests."], "values": {"sites": {"Au": {"isomer_shift_mm_per_s": null, "quadrupole_splitting_mm_per_s": 3.79, "Vzz_1e21_V_per_m2": 35.0, "asymmetry": 0.37, "Vzz_axis": "at 89° to its shortest bond (to S)"}}}, "structure": {"cell": {"a": 6.608, "b": 6.419, "c": 7.206, "beta": 114.58}, "sites": [["Au", "4e", 0.2342, 0.2417, 0.2561], ["In", "4e", 0.3674, 0.6139, 0.1963], ["S", "4e", 0.1397, 0.6263, 0.8017]], "relaxed_in": "r²SCAN", "starting_structure": "a calculated one from the Alexandria database"}, "ground_state": {"method": "r²SCAN", "program": "dft", "energy_above_hull_meV_per_atom": 42, "magnetic_order": "none"}, "notes_on_the_results": {"notes": ["The parameters are for atoms at rest. Velocities are for the γ ray of 77.3 keV. The splitting has the sign of eQVzz, for the ground level's tabulated quadrupole moment Q of +547 mb (Stone, IAEA, INDC(NDS)-0833, 2021).", "At Au the isomer shift comes out as +2.61 mm/s.", "By Löwdin's projections in the DFT code, Au's d orbitals hold 9.62 electrons, and dxy + dx²−y² − (dxz + dyz)/2 − dz² is −0.21, with z along the axis of Vzz. These counts move charge from anions to cations, so they compare only between sites with like neighbours, and to about 0.03 electron. A positive imbalance makes Vzz more positive, but uneven p orbitals, which aren't counted, often outweigh it.", "The isomer shift is against a source in Pt, from the density at the nucleus by a straight line that is fitted to the measured shifts of 12 sites. It misses those by nearly a fifth of their range, so the shift isn't given as a value."]}, "run_times": {"this_property": ["r²SCAN single point with electric field gradients (12 atoms, 150 k-points): 38 s on 4 vCPUs (Intel Xeon).", "r²SCAN single point (12 atoms, 150 k-points): 29 s on 4 vCPUs (AMD EPYC).", "Together these used 4.5 vCPU-minutes."]}}